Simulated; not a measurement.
{"molecule": "Ni(PH3)", "what": "The cross section and rate for the ionisation of (phosphine)nickel by electrons, with its polarisability, in the gas", "formula": "H3NiP", "ligands": {"PH3": "phosphine"}, "about": "Each species is calculated as one molecule in vacuum, in its lowest form found. Molecules are chosen to fill series, and some have never been made.", "series": ["The ions of M(PH3), in the gas", "The ions of NiL (L neutral), in the gas", "The ions of Ni(CO)ₙ(PH3), in the gas"], "method": {"structure": "The lowest form found of the neutral, a singlet, from starts that the learned potential OrbMol-v2 proposed. It was relaxed in ωB97X-D3(BJ), in PySCF.", "cross_section": "The binary-encounter-Bethe (BEB) model of Kim and Rudd (Phys. Rev. A 50, 3954), a formula with no fitted constant, on the binding and kinetic energies of Hartree–Fock orbitals from PySCF 2.15.1. Those are in def2-TZVP. The level with the largest share (86%) of the orbital that ωB97X-D3(BJ)'s ion lacks is moved to ωB97M-V's vertical ionisation energy, as is any that lies above that, and the others keep Hartree–Fock's energies, which are often too deep. The rates depend strongly on those levels, so they're rougher than the peak. It's the total over all the ions that a collision gives, but leaves out excitation followed by autoionisation. Orbitals of like energies are listed together. Atoms beyond Ne have that basis uncontracted, and SBKJC core potentials, after Huo and Kim (Chem. Phys. Lett. 319, 576). Ionisation from those cores is left out.", "on_G₀W₀'s_levels": "The same sum, on ωB97X-D3(BJ)'s orbitals in that basis, with their binding energies from PySCF's G₀W₀ (density-fitted, by analytic continuation), and with no level moved. Each estimates a band of the photoelectron spectrum, without spin–orbit coupling, though beyond about 20 eV a real band often breaks up into satellites. Levels that DFT puts deeper than 40 eV only keep DFT's energies, and are marked so. A level's make-up is Löwdin's, in the free atoms' orbitals.", "dipole_and_polarisability": "ωB97M-V without its VV10 term, in PySCF, with all electrons in x2c-TZVPPall and diffuse functions. The polarisability is the electronic part alone, from the dipole in small static fields."}, "checks_against_measurements": ["On 1 measured peak cross section of a transition metal's compound, BEB on Hartree–Fock's levels is off by 0.30 Å² (2.0%), but that is too few to judge. BEB on G₀W₀'s levels is off by 9.7%.", "The rates, and the cross sections away from the peak, aren't checked.", "On 23 measured first photoelectron bands of transition metals' compounds (mostly closed shells), G₀W₀ is off by a mean of 0.25 eV (2.6%) and at most 0.7 eV, which passes the limit of 5% that was set beforehand. Their deeper levels aren't checked.", "On 16 measured polarisabilities (of hydrides, halides, three metallocenes and OsO4), ωB97M-V is off by a mean of 0.31 Å³ (3.6%), which passes the limit of 6% that was set beforehand, as do its trends. It had no case like this one, so this counts as unchecked."], "doubts": ["Some of these results are doubtful; see the notes after them."], "vertical_ionisation_energy_eV": {"ωB97M-V": 6.11, "PBE0-D3(BJ)": 6.17, "r²SCAN-D4": 6.67, "B2GP-PLYP-D3(BJ)": 7.37, "CCSD(T)": 6.67}, "Hartree–Fock_orbitals_[binding_eV,kinetic_eV,electrons]": [[6.9, 139.5, 2], [9.3, 217.2, 4, "moved to the ionisation energy"], [9.5, 205.7, 4], [12.2, 42.7, 2], [14.6, 20.0, 4], [23.5, 11.0, 2], [82.1, 124.8, 6], [127.8, 65.9, 2]], "BEB_cross_section_Å²": {"8 eV": 0.431, "10 eV": 0.992, "12 eV": 1.59, "15 eV": 2.6, "20 eV": 4.5, "30 eV": 7.03, "50 eV": 9.19, "70 eV": 9.79, "100 eV": 9.8, "200 eV": 8.51, "500 eV": 5.62, "1000 eV": 3.61}, "its_peak": {"eV": 85, "Å²": 9.86}, "BEB_rate_coefficient_for_Maxwellian_electrons_m³_per_s": {"kT = 2 eV": {"value": 1.1e-15, "with_the_methods'_highest_and_lowest_ionisation_energies": [6.4e-16, 1.1e-15]}, "kT = 3 eV": {"value": 5e-15, "with_the_methods'_highest_and_lowest_ionisation_energies": [3.4e-15, 5e-15]}, "kT = 5 eV": {"value": 2.1e-14, "with_the_methods'_highest_and_lowest_ionisation_energies": [1.6e-14, 2.1e-14]}, "kT = 10 eV": {"value": 8e-14, "with_the_methods'_highest_and_lowest_ionisation_energies": [6.9e-14, 8e-14]}}, "on_G₀W₀'s_levels": {"G₀W₀_levels_[binding_eV,kinetic_eV,electrons,make-up]": [[6.1, 220.0, 4, "98% Ni 3d"], [6.2, 158.2, 2, "69% Ni 3d, 23% Ni 4s"], [6.6, 200.2, 4, "91% Ni 3d"], [11.5, 41.4, 2, "61% P 3p"], [13.7, 18.7, 4, "49% H 1s, 47% P 3p"], [21.0, 11.0, 2, "57% P 3s, 37% H 1s"], [70.3, 124.7, 6, "100% Ni 3p", "DFT's"], [111.1, 65.7, 2, "99% Ni 3s", "DFT's"]], "BEB_cross_section_Å²": {"8 eV": 0.732, "10 eV": 1.58, "12 eV": 2.35, "15 eV": 3.68, "20 eV": 5.84, "30 eV": 8.69, "50 eV": 11.0, "70 eV": 11.5, "100 eV": 11.5, "200 eV": 9.89, "500 eV": 6.5, "1000 eV": 4.17}, "its_peak": {"eV": 81, "Å²": 11.6}, "BEB_rate_coefficient_for_Maxwellian_electrons_m³_per_s": {"kT = 2 eV": 1.8e-15, "kT = 3 eV": 7.3e-15, "kT = 5 eV": 2.8e-14, "kT = 10 eV": 1e-13}, "agreement": "Its first level, at 6.10 eV, is within 1% of ωB97M-V's vertical ionisation energy without its spin–orbit shift. Its peak is 17% above that on Hartree–Fock's levels, and its rate at kT = 3 eV is 46% above theirs."}, "in_ωB97M-V": {"dipole_moment_D": 0.34, "mean_polarisability_Å³": 9.97}, "atoms_in_ωB97X-D3(BJ)_Å": "Ni 0.000 0.000 0.000; P 0.918 -0.448 1.723; H 1.288 -1.780 2.025; H 2.168 0.131 2.052; H 0.299 -0.180 2.967", "notes_on_the_results": {"doubts": ["ωB97M-V is 0.56 eV from CCSD(T) for the vertical ionisation energy, so the main value is unsure.", "CCSD(T) is unsure, since its triples move it by 0.88 eV for the vertical ionisation energy.", "The double hybrid lies 0.70 eV outside the other functionals' range for the vertical ionisation energy. Either side may be wrong, as where one determinant describes a species badly."]}, "run_times": ["ωB97X-D3(BJ) relaxations of a neutral species, with its vibrations, and its single points in four functionals and with spin–orbit coupling, and its ions at that structure, its Hartree–Fock orbitals and its dipole in small fields, in PySCF (5 atoms): 497 s on 4 vCPUs (AMD EPYC).", "a repeat of a neutral's Hartree–Fock orbitals, in PySCF (5 atoms): 7 s on 16 vCPUs (AMD EPYC).", "ωB97X-D3(BJ) single points of a neutral and its cation, with the neutral's Hartree–Fock orbitals and G0W0 levels, in PySCF (5 atoms): 42 s on 4 vCPUs (Intel Xeon)."]}